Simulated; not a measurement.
{"formula": "BaGa4Se7", "space_group": "Pc", "property": "relaxed structure and ground state", "method": {"name": "PBE+D3", "program": "dft", "in_general": "The crystal is relaxed with density functional theory in a plane-wave PAW code, using PBE+D3, with spin. That is PBE, a GGA functional, with the D3(BJ) correction for dispersion forces. DFT starts from a learned potential's guess (PET-MAD or PET-OMat) where that lies near the starting structure, and from the starting structure too where the guess goes far. A few collinear magnetic orders are tried wherever a moment survives, and the relaxation keeps the starting symmetry unless such an order lowers it. All this is at 0 K, for perfectly ordered crystals, without zero-point energy, spin–orbit coupling or a Hubbard U."}, "structure": {"cell": {"a": 7.646, "b": 6.519, "c": 14.681, "beta": 121.13}, "sites": [["Ba", "2a", 0, 0.1525, 0], ["Ga", "2a", 0.0732, 0.3407, 0.3211], ["Ga", "2a", 0.3279, 0.1371, 0.822], ["Ga", "2a", 0.5584, 0.3314, 0.3061], ["Ga", "2a", 0.5689, 0.4916, 0.0479], ["Se", "2a", 0.2396, 0.3921, 0.5083], ["Se", "2a", 0.2341, 0.4841, 0.7364], ["Se", "2a", 0.4612, 0.0072, 0.2185], ["Se", "2a", 0.5691, 0.1326, 0.01], ["Se", "2a", 0.7503, 0.4647, 0.7452], ["Se", "2a", 0.7879, 0.3455, 0.495], ["Se", "2a", 0.9923, 0.0092, 0.7692]], "relaxed_in": "PBE+D3", "starting_structure": "a measured one from the Crystallography Open Database", "before_relaxation": {"space_group": "Pc", "cell": {"a": 7.625, "b": 6.511, "c": 14.702, "beta": 121.24}, "sites": [["Ba", "2a", 0, 0.1465, 0], ["Ga", "2a", 0.0712, 0.3417, 0.3184], ["Ga", "2a", 0.3265, 0.1368, 0.8212], ["Ga", "2a", 0.5567, 0.3341, 0.3055], ["Ga", "2a", 0.5639, 0.4928, 0.0464], ["Se", "2a", 0.2354, 0.3901, 0.5042], ["Se", "2a", 0.2345, 0.4822, 0.7367], ["Se", "2a", 0.4666, 0.008, 0.2231], ["Se", "2a", 0.558, 0.1367, 0.0075], ["Se", "2a", 0.747, 0.4693, 0.7423], ["Se", "2a", 0.7815, 0.3494, 0.4932], ["Se", "2a", 0.9936, 0.0052, 0.7657]]}}, "values": {"volume_Å3_per_atom": 26.1, "density_g_per_cm3": 5.14, "formation_energy_eV_per_atom": -0.873, "band_gap_eV": 1.62, "least_direct_gap_eV": 1.62, "magnetic_order": "none"}, "measured": ["Measured at 93 K: a = 7.625 Å, b = 6.511 Å, c = 14.702 Å and β = 121.24° (Yao et al., Inorganic Chemistry, 2010; COD 4316718). The relaxed volume is 0.4% larger. In the measured cell, the relaxed fractional coordinates put every atom within 0.08 Å of its measured place."], "notes_on_the_results": {"notes": ["Relaxed BaGa₄Se₇: space group Pc, 24 atoms in the primitive cell, 26.10 Å³ per atom, 5.14 g/cm³", "Neighbours: Ba has 12 Se at 3.38 to 4.28 Å [BaSe₁₂ anticuboctahedron; 1 more Se at 5.10 Å]. Ga1, Ga2, Ga3 and Ga4 have 4 Se at 2.38 to 2.51 Å [GaSe₄ tetrahedron, angles 97 to 127°]. Se1, Se3 and Se7 have 2 Ga at 2.38 to 2.42 Å (97 to 101° apart) and 2 Ba (1 at 3.45 to 3.49 and 1 at 3.97 to 4.19 Å). Se2 and Se5 have 3 Ga at 2.44 to 2.51 Å and 1 Ba at 3.79 to 3.80 Å. Se4 has 2 Ga at 2.40 and 2.41 Å (99° apart) and 1 Ba at 3.38 Å. Se6 has 2 Ga at 2.40 and 2.43 Å (100° apart) and 2 Ba at 3.61 and 3.64 Å. The shortest Ga–Ga distance is 3.59 Å.", "Formation energy: −0.873 eV per atom, from bcc Ba (space group Im-3m), α-Ga (space group Cmce) and trigonal Se (space group P3_121).", "Magnetism: no moments survive from a start with parallel spins.", "Band gap (PBE+D3): 1.62 eV, direct, at Γ."]}, "run_times": {"this_calculation": ["The learned potential PET-MAD, first guess at the structure, which DFT may not use (24 atoms): 13 s on 4 vCPUs (AMD EPYC).", "PBE+D3 single point (24 atoms, 18 k-points, spin-polarised): 63 s on 4 vCPUs (Intel Xeon).", "PBE+D3 single point (24 atoms, 64 k-points): 16 s on 16 vCPUs (AMD EPYC).", "PBE+D3 relaxation (24 atoms, 18 k-points, 6 steps): 53 s on 16 vCPUs (Intel Xeon).", "PBE+D3 single point with band energies (24 atoms, 18 k-points, bands at 55 k-points): 40 s on 16 vCPUs (AMD EPYC).", "PBE+D3 single point with band energies, 2 runs (24 atoms, 18 k-points): 61 s (bands at 16 k-points) and 66 s (bands at 13 k-points) on 4 vCPUs (Intel Xeon).", "s-dftd3, D3 dispersion energies at several volumes (24 atoms): 1 s on 4 vCPUs (AMD EPYC).", "Together these used 43 vCPU-minutes."]}}